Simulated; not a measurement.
{"formula": "Al2Mo3O12", "space_group": "Pbcn", "property": "point defect", "of": {"defect": "O vacancy", "site": ["O", "8d", 0.2439, 0.1802, 0.4929]}, "method": {"name": "r²SCAN supercell at one k-point, searched from several starting structures in PBEsol, corrected for its size, and set against HSE06's band edges", "program": "VASP 6.6.1, with our DFT code for the band edges and the permittivity, our DFT code for the search for higher spins, and pydefect 0.10.1 for the correction", "known_error": "Seven anion vacancies' levels were 0.6 eV from measured ones on average; formation energies were 0.5 eV off for Schottky and Frenkel pairs, nearly all in halides, and a like calculation of neutral oxygen vacancies was 0.8 eV off."}, "notes": ["The remaining notes are on the crystal's structure and ground state.", "In a wide-gap oxide of Ti, V, Nb, Ta, Mo or W, the gap in r²SCAN is typically 0 to 15% below the measured edge of absorption, by our tests."], "values": {"host_band_gap_eV": 5.28, "stable_charges": [2, 1, 0], "transition_levels": [{"charges": "+2/+1", "above_valence_band_eV": 2.69, "below_conduction_band_eV": 2.6}, {"charges": "+1/0", "above_valence_band_eV": 4.3, "below_conduction_band_eV": 0.98}], "formation_energy_with_fermi_level_at_valence_band_top_eV": {"+2": -3.58, "+1": -0.9, "0": 3.41}, "formation_energy_with_fermi_level_in_mid_gap_eV": null, "growth_for_these_energies": {"favours_the_defect": "most", "chemical_potentials_from_elements_at_0_K_eV": {"O": -2.06}, "in_equilibrium_with": ["solid Al₂O₃ from the Materials Project", "solid Mo₄O₁₁ from OQMD"]}, "opposite_growth": {"chemical_potentials_from_elements_at_0_K_eV": {"O": -1.1}, "in_equilibrium_with": ["O₂ gas at 1000 K and 1 bar"], "adds_to_formation_energy_eV": 0.95}, "unpaired_electrons": {"+2": 0, "+1": 1, "0": null}}, "structure": {"cell": {"a": 12.541, "b": 9.048, "c": 9.13}, "sites": [["Al", "8d", 0.1195, 0.2502, 0.0356], ["Mo", "4c", 0, 0.5242, 0.25], ["Mo", "8d", 0.1452, 0.1019, 0.3799], ["O", "8d", 0.0208, 0.1796, 0.4239], ["O", "8d", 0.0628, 0.3652, 0.8825], ["O", "8d", 0.0965, 0.4102, 0.1667], ["O", "8d", 0.1401, 0.0906, 0.9069], ["O", "8d", 0.1722, 0.1365, 0.1935], ["O", "8d", 0.2439, 0.1802, 0.4929]], "relaxed_in": "r²SCAN", "starting_structure": "a calculated one from the Materials Project"}, "ground_state": {"method": "r²SCAN", "program": "our DFT code", "energy_above_hull_meV_per_atom": 0, "magnetic_order": "none"}, "notes_on_the_results": {"notes": ["Charges from +2 to −2 were calculated, in a supercell of 68 atoms whose images lie 9.0 Å apart. There, at one mean-value k-point, away from Γ, VASP relaxed 17 defect structures with PBEsol, and then, with r²SCAN, the best at each charge that the defect held. A relaxation stops, often at its first step in the second functional, once it is predicted to gain under 4 meV more in the first or 8 meV in the second, and that gain is counted. One that runs out of steps may have up to 50 meV left. The size correction (after Kumagai and Oba) uses a static permittivity of 6.3 to 6.7 by axis. Of three sites it is on the one that is lowest at a charge of +2, by 0.63 and 1.13 eV in PBEsol. Its other charges were started only there, and on another site its levels may differ. Of the six sites that O has, only three were calculated.", "Aligned by the mean electrostatic potential, HSE06's valence-band top lies 0.72 eV below r²SCAN's, and its conduction-band bottom 0.35 eV above r²SCAN's, whose gap is 4.21 eV with the supercell's settings. Unless it is said below, a deep level stays put while those edges move, so its depth changes by that edge's shift.", "At a charge of +2, one O atom nearby moves 3.0 Å, into the empty site (so that the vacancy is then on that atom's site), and then has 1 Mo at 1.76 Å and 1 Al at 1.88 Å. At a charge of +1, with one unpaired electron and 84% of the atoms' spin on one Mo, one O atom nearby moves 2.8 Å, into the empty site (so that the vacancy is then on that atom's site), and then has 1 Mo at 1.77 Å and 1 Al at 1.92 Å. At a charge of 0, one O atom nearby moves 2.8 Å, into the empty site (so that the vacancy is then on that atom's site), and then has 1 Mo at 1.79 Å and 1 Al at 1.90 Å.", "Where a closed shell's last filled and first empty orbitals lay close in energy and were at least partly localised, our DFT code relaxed it in r²SCAN both without spin and as a triplet. For the charge of 0, where they lay 0.50 eV apart, the triplet lies 0.09 eV higher than the closed shell. So the spin at 0 is unsure in r²SCAN. No state with opposed spins and no net moment was sought.", "O₂ is taken as no richer than at 1000 K and 1 bar, and all else is at 0 K. With the Fermi level less than 1.79 eV above the valence-band top its energy is below zero, so it would form until it had pushed the Fermi level back.", "At a charge of +2, +1 and 0 the vacancy has moved from the site that is named to a neighbouring one, which may be of another kind. Only the nearest neighbours are listed, so longer bonds may be left out. In such a compound of Mo, HSE06's gap may be too wide as well as too narrow, and the levels' depths err with it. The edges' error also passes into the formation energies of charged states, and of those with a shallow or localised carrier.", "At one or more charges, the potentials at the distant atoms, on which the correction for the supercell's size is aligned, disagree among themselves. So that correction is unusually uncertain there, and the values that it's likeliest to spoil aren't given."]}, "run_times": {"this_property": ["Our DFT code, r²SCAN single point (68 atoms, 8 k-points): 30 s on 4 vCPUs (Intel Xeon).", "Our DFT code, HSE06 single point with band energies (68 atoms, 4 k-points, bands at 2 k-points): 4.0 min on 32 vCPUs (AMD EPYC).", "Our DFT code, r²SCAN single point with band energies (68 atoms, 24 k-points, bands at 4 k-points): 24 s on 16 vCPUs (AMD EPYC).", "Our DFT code, r²SCAN DFPT Γ-point phonons, permittivity and Born charges with their ground state (68 atoms, 8 k-points, further k-points of its own for the field's response): 5.5 min on 16 vCPUs (AMD EPYC).", "pydefect, finite-size charge corrections, 17 runs: 1 to 3 s each on 4 vCPUs (AMD EPYC), summing to 40 s.", "Our DFT code, r²SCAN relaxation of a supercell's atoms, to compare its spins, 2 runs (67 atoms, 1 k-point): 87 s (2 steps) and 3.8 min (spin-polarised, 5 steps) on 4 vCPUs (Intel Xeon).", "Its runs, timed or not, include those on the perfect crystal, and any on an element, but not those behind its hull of competing phases."]}}